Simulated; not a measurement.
{"property": "hyperfine couplings of a paramagnetic defect, as ESR and ENDOR would see them", "host": "wurtzite AlN", "formula": "AlN", "defect": "Zr on a site of Al next to an interstitial N", "symbol": "Zr_Al–N_i", "charge": 1, "spin_S": "1/2", "method": "Every coupling is calculated by DFT, and not measured, in the plane-wave PAW program VASP 6.6.1 (a patched build), with the tensors as in Szász, Hornos, Marsman and Gali (Phys. Rev. B 88, 075202). Each is under its method's name: the screened hybrid HSE06; DD-PBE0, an unscreened hybrid with a share of 1/ε∞ = 0.236 of exact exchange (with ε∞ from r²SCAN in our DFT code); the meta-GGA r²SCAN; or the GGA PBEsol. With less exact exchange a trapped carrier tends to spread further. The cell has 160 sites, on r²SCAN's lattice from our DFT code, with the Γ point alone, a cutoff of 400 eV and the PAW files Al_GW, N and Zr_sv_GW. The starting structure and the spin came from an earlier search over sites, shapes and spins, in r²SCAN and HSE06 in our DFT code. HSE06 relaxed it at that spin, aiming at forces under 0.05 eV/Å. Each method was then made self-consistent at that one structure and spin, from HSE06's orbitals. To show the one k-point's error, which is probably smaller in the hybrids, PBEsol was also run on a 2×2×2 Monkhorst–Pack mesh. The contact term includes VASP's perturbative term for the core's polarisation at N, which VASP finds with a GGA's potential in every method. It leaves out the frozen core's polarisation at Al and Zr. The calculation is scalar-relativistic, with no spin–orbit coupling, and so has no g shift and no orbital term. It has no vibrations either. Nuclear spins, moments and abundances are from EasySpin's table, after Stone (IAEA INDC(NDS)-0658 and 0650).", "lab_check": "For nuclei other than transition-metal guests' own, the method passed its check against 73 measured couplings of 45 centres: HSE06's median error in a coupling's size was 7%, with 65 within 30%. DD-PBE0's was 7%, r²SCAN's 10% and PBEsol's 19%. HSE06's median error in 16 measured quadrupole couplings' sizes was 8%, and 58 of 71 centres had the point group of their source's model. Signs weren't checked, and many of the measured values were read from abstracts or from others' tables. Another 8 measured centres have no finished calculation.", "known_error": "In tests in HSE06 on a few centres, the largest coupling of the atom with the most spin changed by up to 7% in a cell twice as large (5 centres, in SiC, AlN, Si₃N₄ and HfO₂), by up to 3% with a higher cutoff and finer grids (9 centres), and by under 1% when relaxed further (10). In the first two of those tests, weaker couplings changed by up to 11% and 6%. All of those were at the Γ point. For five more centres in smaller cells of InGaZnO₄, In₂O₃ and ZnO, three of them at a mean-value point, the higher cutoff and finer grids changed none by over 4%. In narrower gaps the spin reaches further, and the errors are larger: for Se⁺ in Si, in PBEsol, 512 sites on a mesh changed the nearest Si's coupling by about 20%, and a weaker one by over a factor of two. Each PAW file was tested on a few small radicals or free ions, against all-electron X2C in PySCF in the same functional, with the coupling's operator by our own code. Each isotope below has VASP's error in a for the worst test with s-like spin, and for the worst with pure p or d spin, whose a comes from polarisation alone, where there was such a test. Those errors are percentages of the all-electron HSE06 value, and a positive one lies on the side away from zero. With p or d spin, much of r²SCAN's and PBEsol's difference from HSE06 in a is this error in the core's treatment, so b and the atoms' spins compare the functionals more fairly. The field gradients weren't tested in that way. Quadrupole couplings of B, Zn, Ga, Ge and In may be somewhat off. Searching 61 defects again, with three times the random moves, found a lower state at 7 of their 183 stable charges (4%).", "definitions": "Couplings are for H = S·A·I, with the state's whole spin S, and include the sign of the isotope's magnetic moment. The isotropic part a is the contact term. The axial part b is half of the dipolar principal value of largest size, so an axial tensor has a + 2b along its axis and a − b across it. At g = 2, 28.0 MHz splits a line by 1 mT. Vzz is the electric field gradient's principal value of largest size, and η is |Vxx − Vyy|/|Vzz|. In the methods other than HSE06, b and Vzz are from the principal values whose axes lie nearest to HSE06's. An atom's spin is the net spin, in electrons, of all the space that is nearer to it than to any other atom, so a vacancy's is shared among its neighbours. The parts by angular momentum are those within its PAW sphere, which misses much of a diffuse orbital and can take in some of a neighbour's. Places are in Å from the defect's middle. They and the axes are in the Cartesian frame of the primitive cell below. A small v is a vacancy.", "notes": ["The quadrupole coupling of Al may be somewhat too small, through its PAW file.", "A small a of Zr is rough, and wasn't used in finding the point group. The couplings were calculated with VASP's fine grid doubled. "], "structure_in_HSE06": {"in_words": "One Zr lies on a 4-fold site of Al, with 6 N at 2.03 to 2.66 Å. One N lies 0.70 Å from a 4-fold site of N, with 1 N at 1.34 Å, 1 Al at 1.79 Å and 1 Zr at 2.06 Å. Those two atoms are 2.06 Å apart. Of the host's other atoms, these have drawn apart: Al–N from 1.89 to 2.94 Å.", "atoms_as_element_x_y_z_spin": ["N 0.14 0.66 0.61 0.58", "Zr -0.04 -0.01 -1.34 -0.01", "N -0.10 -0.65 0.73 0.26", "Al -0.03 2.18 1.54 0.01", "N 1.69 -0.99 -1.74 0.00", "N -1.80 -0.98 -1.73 0.01", "N -0.06 2.05 -1.76 0.00", "Al 1.61 -1.05 1.48 0.02", "N 1.56 2.85 0.85 0.02"]}, "spin_on_all_atoms_by_element": {"HSE06": {"Al": 0.06, "N": 0.95, "Zr": -0.01}, "DD-PBE0": {"Al": 0.07, "N": 0.95, "Zr": -0.01}, "r²SCAN": {"Al": 0.06, "N": 0.95, "Zr": -0.01}, "PBEsol": {"Al": 0.08, "N": 0.93, "Zr": -0.01}, "PBEsol on the mesh": {"Al": 0.08, "N": 0.93, "Zr": -0.01}}, "isotopes": {"¹⁴N": {"I": "1", "γ/2π_MHz/T": 3.078, "Q_barn": 0.02044, "natural_abundance_percent": 99.632, "tests_on_radicals": {"with s-like spin": {"all_electron_a_in_HSE06_MHz": 127, "VASP's_error_percent": {"HSE06": 2, "r²SCAN": 13, "PBEsol": 5}}, "with pure p spin": {"all_electron_a_in_HSE06_MHz": 26.2, "VASP's_error_percent": {"HSE06": 6, "r²SCAN": 67, "PBEsol": 22}}, "VASP's_error_in_b_in_HSE06_percent": 3}}, "⁹¹Zr": {"I": "5/2", "γ/2π_MHz/T": -3.975, "Q_barn": -0.176, "natural_abundance_percent": 11.22, "tests_on_radicals": {"with pure d spin": {"all_electron_a_in_HSE06_MHz": 241, "VASP's_error_percent": {"HSE06": 16, "r²SCAN": 58}}, "with s-like spin": {"all_electron_a_in_HSE06_MHz": -255, "VASP's_error_percent": {"HSE06": -12, "r²SCAN": -9, "PBEsol": -10}}, "VASP's_error_in_b_in_HSE06_percent": 0}}, "²⁷Al": {"I": "5/2", "γ/2π_MHz/T": 11.103, "Q_barn": 0.1466, "natural_abundance_percent": 100.0, "tests_on_radicals": {"with s-like spin": {"all_electron_a_in_HSE06_MHz": 640, "VASP's_error_percent": {"HSE06": -1, "r²SCAN": -5, "PBEsol": 0}}, "with pure p spin": {"all_electron_a_in_HSE06_MHz": -118, "VASP's_error_percent": {"HSE06": 4, "r²SCAN": 11, "PBEsol": -4}}, "VASP's_error_in_b_in_HSE06_percent": 0}}}, "about_the_shells": "No symmetry was imposed on the runs. The approximate point group has those of the crystal's operations that keep the nearby atoms within 0.07 Å (0.2 Å in a flexible network, if its bonds match), and the main spins and their couplings within 15%, in HSE06 or on a mesh if one was run. Spins and tensors are averaged over it, since the supercell and its k-point often have less symmetry than the defect. Where they split like nuclei by more than that, the group found is too low. A shell is the nuclei of one element that lie about as far from the defect's middle and whose principal values match within about 5% of the largest, by symmetry or by chance. Its values are their mean, and its place, neighbours and axis are those of one of them. Only the defect's own atoms, those with the most spin and the most strongly coupled are given, and none that lies nearly as close to the defect's image in the next cell. The values are for one frozen structure, whose spin can be gathered on fewer atoms than ESR finds. A real centre that hops or tunnels between like distortions shows their average, and one on another of the host's sites may differ.", "approximate_point_group": "C1", "shells": [{"nucleus": "¹⁴N", "count": 1, "role": "the defect's own and the one with the most spin in HSE06", "place_Å": "0.14 0.66 0.61", "neighbours": "1 N at 1.34 Å, 1 Al at 1.79 Å and 1 Zr at 2.06 Å", "spin_on_each_atom": {"HSE06": 0.577, "DD-PBE0": 0.575, "r²SCAN": 0.565, "PBEsol": 0.507, "PBEsol on the mesh": 0.507}, "spin_in_its_sphere_in_HSE06": {"s": 0.015, "p": 0.385}, "isotropic_a_MHz": {"HSE06": 22.0, "DD-PBE0": 21.2, "r²SCAN": 37.8, "PBEsol": 13.1, "PBEsol on the mesh": 13.1}, "core's_part_of_a_in_HSE06_MHz": -30.1, "axial_b_MHz": {"HSE06": 30.1, "DD-PBE0": 30.0, "r²SCAN": 30.2, "PBEsol": 26.0, "PBEsol on the mesh": 26.0}, "principal_values_in_HSE06_MHz": [82.3, -9.06, -7.12], "axis_of_b_in_HSE06": "0.99 -0.15 0.09", "quadrupole_coupling_eQVzz/h_MHz": {"HSE06": -4.11, "DD-PBE0": -4.11, "r²SCAN": -4.09, "PBEsol": -3.72, "PBEsol on the mesh": -3.73}, "η_in_HSE06": 0.04}, {"nucleus": "¹⁴N", "count": 1, "role": "the defect's own", "place_Å": "-0.10 -0.65 0.73", "from_the_nearest_atom_with_the_most_spin_Å": 1.34, "neighbours": "1 N at 1.34 Å, 2 Al at 1.87 to 1.91 Å and 1 Zr at 2.16 Å", "spin_on_each_atom": {"HSE06": 0.256, "DD-PBE0": 0.257, "r²SCAN": 0.253, "PBEsol": 0.255, "PBEsol on the mesh": 0.256}, "spin_in_its_sphere_in_HSE06": {"s": 0.005, "p": 0.18}, "isotropic_a_MHz": {"HSE06": 6.21, "DD-PBE0": 5.8, "r²SCAN": 14.1, "PBEsol": 3.19, "PBEsol on the mesh": 3.24}, "core's_part_of_a_in_HSE06_MHz": -14.6, "axial_b_MHz": {"HSE06": 15.2, "DD-PBE0": 15.2, "r²SCAN": 15.0, "PBEsol": 14.5, "PBEsol on the mesh": 14.5}, "principal_values_in_HSE06_MHz": [36.6, -9.5, -8.42], "axis_of_b_in_HSE06": "0.99 -0.15 0.08", "quadrupole_coupling_eQVzz/h_MHz": {"HSE06": -3.06, "DD-PBE0": -3.06, "r²SCAN": -3.04, "PBEsol": -2.83, "PBEsol on the mesh": -2.84}, "η_in_HSE06": 0.98}, {"nucleus": "⁹¹Zr", "count": 1, "role": "the defect's own", "place_Å": "-0.04 -0.01 -1.34", "from_the_nearest_atom_with_the_most_spin_Å": 2.06, "neighbours": "6 N at 2.03 to 2.66 Å", "spin_on_each_atom": {"HSE06": -0.013, "DD-PBE0": -0.012, "r²SCAN": -0.014, "PBEsol": -0.006, "PBEsol on the mesh": -0.006}, "spin_in_its_sphere_in_HSE06": {"s": -0.002, "p": 0.001, "d": -0.015, "f": 0.001}, "isotropic_a_MHz": {"HSE06": 9.25, "DD-PBE0": 9.22, "r²SCAN": 9.79, "PBEsol": 8.8, "PBEsol on the mesh": 8.75}, "axial_b_MHz": {"HSE06": -2.41, "DD-PBE0": -2.43, "r²SCAN": -2.6, "PBEsol": -3.14, "PBEsol on the mesh": -3.14}, "principal_values_in_HSE06_MHz": [12.2, 11.1, 4.43], "axis_of_b_in_HSE06": "0.99 -0.11 -0.08", "quadrupole_coupling_eQVzz/h_MHz": {"HSE06": 43.0, "DD-PBE0": 43.0, "r²SCAN": 40.8, "PBEsol": 42.7, "PBEsol on the mesh": 43.1}, "η_in_HSE06": 0.56}, {"nucleus": "²⁷Al", "count": 1, "place_Å": "-1.75 -1.06 1.49", "from_the_nearest_atom_with_the_most_spin_Å": 2.7, "neighbours": "4 N at 1.85 to 1.87 Å", "spin_on_each_atom": {"HSE06": 0.026, "DD-PBE0": 0.026, "r²SCAN": 0.026, "PBEsol": 0.028, "PBEsol on the mesh": 0.027}, "spin_in_its_sphere_in_HSE06": {"s": 0.007, "p": 0.015, "d": 0.007}, "isotropic_a_MHz": {"HSE06": 61.0, "DD-PBE0": 61.7, "r²SCAN": 62.9, "PBEsol": 63.1, "PBEsol on the mesh": 59.9}, "axial_b_MHz": {"HSE06": 7.5, "DD-PBE0": 7.52, "r²SCAN": 7.34, "PBEsol": 7.49, "PBEsol on the mesh": 7.53}, "principal_values_in_HSE06_MHz": [76.0, 53.6, 53.4], "axis_of_b_in_HSE06": "0.78 0.37 -0.51", "quadrupole_coupling_eQVzz/h_MHz": {"HSE06": 8.67, "DD-PBE0": 8.68, "r²SCAN": 8.24, "PBEsol": 8.35, "PBEsol on the mesh": 8.32}, "η_in_HSE06": 0.5}, {"nucleus": "²⁷Al", "count": 1, "place_Å": "1.61 -1.05 1.48", "from_the_nearest_atom_with_the_most_spin_Å": 2.42, "neighbours": "4 N at 1.86 to 1.91 Å", "spin_on_each_atom": {"HSE06": 0.021, "DD-PBE0": 0.021, "r²SCAN": 0.021, "PBEsol": 0.024, "PBEsol on the mesh": 0.024}, "spin_in_its_sphere_in_HSE06": {"s": 0.004, "p": 0.008, "d": 0.009}, "isotropic_a_MHz": {"HSE06": 37.3, "DD-PBE0": 37.9, "r²SCAN": 40.0, "PBEsol": 41.6, "PBEsol on the mesh": 42.0}, "axial_b_MHz": {"HSE06": 5.51, "DD-PBE0": 5.54, "r²SCAN": 5.32, "PBEsol": 5.59, "PBEsol on the mesh": 5.64}, "principal_values_in_HSE06_MHz": [48.3, 32.1, 31.5], "axis_of_b_in_HSE06": "0.87 -0.21 0.44", "quadrupole_coupling_eQVzz/h_MHz": {"HSE06": 11.8, "DD-PBE0": 11.8, "r²SCAN": 11.3, "PBEsol": 11.6, "PBEsol on the mesh": 11.6}, "η_in_HSE06": 0.38}, {"nucleus": "²⁷Al", "count": 1, "place_Å": "-0.03 2.18 1.54", "from_the_nearest_atom_with_the_most_spin_Å": 1.79, "neighbours": "4 N at 1.79 to 1.86 Å", "spin_on_each_atom": {"HSE06": 0.005, "DD-PBE0": 0.005, "r²SCAN": 0.003, "PBEsol": 0.007, "PBEsol on the mesh": 0.007}, "spin_in_its_sphere_in_HSE06": {"s": -0.002, "p": -0.004, "d": 0.005}, "isotropic_a_MHz": {"HSE06": -14.2, "DD-PBE0": -13.9, "r²SCAN": -15.0, "PBEsol": -8.41, "PBEsol on the mesh": -8.71}, "axial_b_MHz": {"HSE06": 1.38, "DD-PBE0": 1.38, "r²SCAN": 1.18, "PBEsol": 1.36, "PBEsol on the mesh": 1.36}, "principal_values_in_HSE06_MHz": [-15.8, -15.3, -11.4], "axis_of_b_in_HSE06": "0.13 0.76 0.64", "quadrupole_coupling_eQVzz/h_MHz": {"HSE06": 5.74, "DD-PBE0": 5.73, "r²SCAN": 5.34, "PBEsol": 5.18, "PBEsol on the mesh": 5.05}, "η_in_HSE06": 0.27}, {"nucleus": "¹⁴N", "count": 1, "place_Å": "-1.64 2.80 0.84", "from_the_nearest_atom_with_the_most_spin_Å": 2.79, "neighbours": "4 Al at 1.86 to 1.91 Å", "spin_on_each_atom": {"HSE06": 0.031, "DD-PBE0": 0.031, "r²SCAN": 0.035, "PBEsol": 0.038, "PBEsol on the mesh": 0.039}, "spin_in_its_sphere_in_HSE06": {"s": 0.003, "p": 0.021}, "isotropic_a_MHz": {"HSE06": 6.42, "DD-PBE0": 6.4, "r²SCAN": 7.41, "PBEsol": 6.24, "PBEsol on the mesh": 6.23}, "core's_part_of_a_in_HSE06_MHz": -1.52, "axial_b_MHz": {"HSE06": 1.73, "DD-PBE0": 1.73, "r²SCAN": 1.97, "PBEsol": 2.02, "PBEsol on the mesh": 2.04}, "principal_values_in_HSE06_MHz": [9.88, 4.7, 4.68], "axis_of_b_in_HSE06": "-0.53 0.84 0.10", "quadrupole_coupling_eQVzz/h_MHz": {"HSE06": -0.45, "DD-PBE0": -0.45, "r²SCAN": -0.41, "PBEsol": -0.36, "PBEsol on the mesh": -0.37}, "η_in_HSE06": 0.79}, {"nucleus": "¹⁴N", "count": 1, "place_Å": "1.55 -2.79 0.84", "from_the_nearest_atom_with_the_most_spin_Å": 3.73, "neighbours": "4 Al at 1.86 to 1.90 Å", "spin_on_each_atom": {"HSE06": 0.025, "DD-PBE0": 0.025, "r²SCAN": 0.028, "PBEsol": 0.034, "PBEsol on the mesh": 0.034}, "spin_in_its_sphere_in_HSE06": {"s": 0.002, "p": 0.018}, "isotropic_a_MHz": {"HSE06": 5.46, "DD-PBE0": 5.45, "r²SCAN": 6.17, "PBEsol": 5.42, "PBEsol on the mesh": 5.52}, "core's_part_of_a_in_HSE06_MHz": -1.26, "axial_b_MHz": {"HSE06": 1.44, "DD-PBE0": 1.45, "r²SCAN": 1.61, "PBEsol": 1.83, "PBEsol on the mesh": 1.83}, "principal_values_in_HSE06_MHz": [8.34, 4.03, 4.0], "axis_of_b_in_HSE06": "-0.49 0.87 -0.03", "quadrupole_coupling_eQVzz/h_MHz": {"HSE06": -0.55, "DD-PBE0": -0.55, "r²SCAN": -0.54, "PBEsol": -0.44, "PBEsol on the mesh": -0.45}, "η_in_HSE06": 0.27}], "agreement_between_methods": {"about": "Each is against HSE06. The overlap is 1 − Σ|s − s′|/Σ(|s| + |s′|) over all atoms, and is 1 where their spins are the same. The counts and the mean are over the shells above that have a principal value of 5 MHz or more in HSE06, and the mean is of the changes' sizes, in the principal value whose axis lies nearest to that of HSE06's largest. DD-PBE0 has nearly HSE06's share of exact exchange in this host, so their agreement is little test.", "DD-PBE0": {"overlap_of_the_atoms'_spins": 1.0, "shells_with_the_same_sign_of_a": "8 of 8", "same_strongest_shell": true, "mean_change_in_the_largest_principal_value_percent": 1}, "r²SCAN": {"overlap_of_the_atoms'_spins": 0.98, "shells_with_the_same_sign_of_a": "8 of 8", "same_strongest_shell": true, "mean_change_in_the_largest_principal_value_percent": 11}, "PBEsol": {"overlap_of_the_atoms'_spins": 0.93, "shells_with_the_same_sign_of_a": "8 of 8", "same_strongest_shell": false, "mean_change_in_the_largest_principal_value_percent": 12}}, "host_crystal": {"space_group": "P6_3mc", "primitive_cell_Å": ["3.1071 0.0000 0.0000", "-1.5536 2.6908 0.0000", "0.0000 0.0000 4.9789"], "supercell_matrix": [[-4, 0, 0], [1, -2, 2], [2, 5, 0]], "nearest_image_Å": 12.4}, "run_times": ["a rough start in PBEsol or PBEsol+U, an HSE06 relaxation, and the couplings in HSE06 and then in the three other methods, and in PBEsol on a mesh, in VASP (161 atoms): 6,234 s on 16 vCPUs (AMD EPYC)."]}